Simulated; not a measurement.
{"material": "amorphous Al₂Hf₂O₇ on SiGe", "family": "amorphous insulators on silicon, germanium and other cubic channels", "design": {"channel": "SiGe", "host": "Al", "guest": "Hf", "share": 0.5, "nitrogen": 0}, "what": "one periodic stack of amorphous Al₂Hf₂O₇ and SiGe(001), with two interfaces", "formula": "Al24Hf24Ge44O100Si44", "method": "A stack is periodic, with two abrupt interfaces on SiGe(001), and has no native oxide, interlayer, hydrogen or fixed charge. The insulator has just enough extra anions to take the electrons of the faces' cut bonds. The channel is an unstrained, ordered cell of eight atoms, and not a random alloy. The insulator was melted and quenched between the faces by the learned potential PET-MAD, with every mass set to 25 u, under restraints that keep the channel whole, its back bonds free of anions, the anions apart and the film unpolarised. Then r²SCAN relaxed it for up to about eight steps at one k-point, with the channel's inner planes held, and lined up the two sides by the potentials at their atoms. The insulator's edges are medians over 6 cells of the glass alone, which PET-MAD quenched and r²SCAN relaxed. They are from PBE0 with 1/ε∞ of exact exchange, in one snapshot of PET-MAD's zero-point and 300 K vibrations. The channel's edges are HSE06's at r²SCAN's lattice, with the valence edge raised as spin–orbit coupling raises r²SCAN's. The code is our DFT code, but for the channel's lattice and spin–orbit shift and the glass's ε∞, which are VASP's.", "check_against_measurements": {"summary": "This method failed its check, against internal photoemission from one group on 12 channels and photoemission from seven groups on silicon. Between channels, a change in the insulator's conduction edge over the channel's valence edge was 0.68 eV off (root mean square), where 0.5 was allowed and predicting no change gives 0.70. A change of insulator was 0.69 eV off for electrons, against 0.64, and 0.87 for holes, against 0.92. Without silica, both were about twice as far off as predicting no change. Against internal photoemission, the conduction edges of insulators other than silica lay 0.5 eV too low on silicon, on average, and 0.5 eV too high on germanium. Barriers for holes were 0.7 eV too high on average, and Al₂O₃'s and HfO₂'s on silicon 0.9 to 2.3 eV too high. Nine of the alloy channels weren't compared, SiGe among them. The channel's gap, which the barrier for electrons subtracts, is unchecked, as are the density, the permittivity and the bonds.", "properties": {}}, "caveats": ["The potential feels no long-range field, and it sets where the ions near the interface end up, and so the interface's dipole. Melting eight pairs again in r²SCAN moved their mean barriers by up to 0.7 eV, and the standard errors leave that out.", "A stack has a gap if r²SCAN gives it over 0.3 eV at its one k-point. The others are averaged in, and the mean is unsound if they are the majority.", "By our own rule, a cell is partly crystallised if its cations' strongest Bragg peak is over half a perfect crystal's. Glassy ones have 0.15 to 0.4 of it, and some lie between.", "The hybrid's gaps of these glasses can miss those of real films by about 2 eV either way. Silica's is 9.9 eV against a measured 8.9 (Afanas'ev and Stesmans, 2000)."], "this_stack": {"electron_barrier_ev": 2.474, "hole_barrier_ev": 3.288, "r2scan_gap_at_one_k_point_ev": 1.123}, "mean_of_all_stacks": {"electron_barrier_ev": 2.212, "hole_barrier_ev": 3.549, "percent_with_a_gap": 90.0}, "partly_crystallised": false, "strongest_bragg_peak_of_the_cations": 0.15, "mean_atom_of_the_channel_faces": {"bonds_to_insulator_anions": 2.0, "bonds_to_insulator_cations": 0.0, "bonds_along_the_face": 0.0, "share_with_under_four_bonds": 0.062}, "largest_force_left_ev_angstrom": 0.091, "quench_ps": 13.8, "structure_from_learned_potential": {"lattice_angstrom": [[11.106, 0.0, 0.0], [0.0, 11.106, 0.0], [0.0, 0.0, 31.734]], "sites_fractional": [["Si", 0.9864, 0.9218, 0.4509], ["Ge", 0.2596, 0.2653, 0.4369], ["Si", 0.0257, 0.5357, 0.439], ["Ge", 0.2431, 0.7355, 0.4348], ["Si", 0.5251, 0.0286, 0.4362], ["Ge", 0.733, 0.2363, 0.4395], ["Si", 0.483, 0.4732, 0.4467], ["Ge", 0.7522, 0.7794, 0.4416], ["Si", 0.1194, 0.3864, 0.3954], ["Ge", 0.3819, 0.1294, 0.393], ["Si", 0.1175, 0.8744, 0.394], ["Ge", 0.3901, 0.614, 0.3969], ["Si", 0.6195, 0.379, 0.397], ["Ge", 0.8733, 0.124, 0.3939], ["Si", 0.6174, 0.8799, 0.3928], ["Ge", 0.8798, 0.6401, 0.3966], ["Si", 0.0054, 0.2515, 0.3519], ["Ge", 0.2467, 0.0024, 0.3517], ["Si", 0.0041, 0.7505, 0.349], ["Ge", 0.2503, 0.5027, 0.3509], ["Si", 0.5055, 0.2548, 0.3501], ["Ge", 0.7456, 0.001, 0.3491], ["Si", 0.5017, 0.7484, 0.3512], ["Ge", 0.7504, 0.5056, 0.3537], ["Si", 0.1223, 0.125, 0.3062], ["Ge", 0.3778, 0.375, 0.3062], ["Si", 0.1223, 0.625, 0.3062], ["Ge", 0.3778, 0.875, 0.3062], ["Si", 0.6223, 0.125, 0.3062], ["Ge", 0.8778, 0.375, 0.3062], ["Si", 0.6223, 0.625, 0.3062], ["Ge", 0.8778, 0.875, 0.3062], ["Si", 0.0027, 0.0, 0.2625], ["Ge", 0.2472, 0.25, 0.2625], ["Si", 0.0027, 0.5, 0.2625], ["Ge", 0.2472, 0.75, 0.2625], ["Si", 0.5027, 0.0, 0.2625], ["Ge", 0.7472, 0.25, 0.2625], ["Si", 0.5027, 0.5, 0.2625], ["Ge", 0.7472, 0.75, 0.2625], ["Si", 0.1223, 0.375, 0.2187], ["Ge", 0.3778, 0.125, 0.2187], ["Si", 0.1223, 0.875, 0.2187], ["Ge", 0.3778, 0.625, 0.2187], ["Si", 0.6223, 0.375, 0.2187], ["Ge", 0.8778, 0.125, 0.2187], ["Si", 0.6223, 0.875, 0.2187], ["Ge", 0.8778, 0.625, 0.2187], ["Si", 0.0027, 0.25, 0.175], ["Ge", 0.2472, 0.0, 0.175], ["Si", 0.0027, 0.75, 0.175], ["Ge", 0.2472, 0.5, 0.175], ["Si", 0.5027, 0.25, 0.175], ["Ge", 0.7472, 0.0, 0.175], ["Si", 0.5027, 0.75, 0.175], ["Ge", 0.7472, 0.5, 0.175], ["Si", 0.1223, 0.125, 0.1312], ["Ge", 0.3778, 0.375, 0.1312], ["Si", 0.1223, 0.625, 0.1312], ["Ge", 0.3778, 0.875, 0.1312], ["Si", 0.6223, 0.125, 0.1312], ["Ge", 0.8778, 0.375, 0.1312], ["Si", 0.6223, 0.625, 0.1312], ["Ge", 0.8778, 0.875, 0.1312], ["Si", 0.0049, 0.0022, 0.0854], ["Ge", 0.2484, 0.2478, 0.0876], ["Si", 0.0082, 0.4948, 0.0856], ["Ge", 0.2516, 0.7451, 0.0875], ["Si", 0.512, 0.9974, 0.0875], ["Ge", 0.756, 0.2449, 0.0847], ["Si", 0.5031, 0.5039, 0.0886], ["Ge", 0.7552, 0.7439, 0.0887], ["Si", 0.1328, 0.3733, 0.0399], ["Ge", 0.3962, 0.1346, 0.0471], ["Si", 0.1284, 0.869, 0.0449], ["Ge", 0.3929, 0.6367, 0.0427], ["Si", 0.6333, 0.3874, 0.0478], ["Ge", 0.8906, 0.1265, 0.0349], ["Si", 0.6403, 0.8744, 0.0453], ["Ge", 0.8885, 0.6258, 0.0438], ["Si", 0.0467, 0.23, 0.9918], ["Ge", 0.2622, 0.0052, 0.0079], ["Si", 0.0043, 0.7539, 0.9998], ["Ge", 0.2929, 0.4801, 0.0016], ["Si", 0.5051, 0.2794, 0.0059], ["Ge", 0.789, 0.9584, 0.9957], ["Si", 0.5332, 0.7514, 0.9995], ["Ge", 0.7317, 0.5311, 0.0008], ["O", 0.1259, 0.0907, 0.594], ["Hf", 0.3639, 0.2926, 0.5289], ["Al", 0.8811, 0.8723, 0.8015], ["O", 0.6476, 0.6922, 0.8062], ["Al", 0.427, 0.9163, 0.7499], ["O", 0.2899, 0.2701, 0.7894], ["O", 0.0108, 0.9476, 0.7843], ["O", 0.6922, 0.0084, 0.6903], ["Hf", 0.878, 0.6569, 0.6846], ["O", 0.3453, 0.1124, 0.5514], ["O", 0.2886, 0.9994, 0.951], ["O", 0.0372, 0.6399, 0.6506], ["O", 0.2773, 0.8703, 0.7558], ["O", 0.4884, 0.044, 0.8968], ["Al", 0.2555, 0.7595, 0.861], ["O", 0.6789, 0.048, 0.6048], ["O", 0.4316, 0.997, 0.7028], ["O", 0.9602, 0.4797, 0.479], ["Hf", 0.972, 0.5854, 0.5917], ["O", 0.8733, 0.4419, 0.5626], ["O", 0.9122, 0.9727, 0.6318], ["O", 0.3409, 0.6183, 0.7327], ["Hf", 0.0678, 0.1066, 0.5249], ["O", 0.3834, 0.278, 0.9089], ["O", 0.7913, 0.4806, 0.7809], ["O", 0.9786, 0.5574, 0.7302], ["O", 0.8519, 0.3394, 0.8782], ["O", 0.5757, 0.1153, 0.7624], ["Al", 0.2668, 0.7074, 0.7706], ["O", 0.8465, 0.9204, 0.4364], ["Al", 0.2147, 0.4662, 0.5811], ["O", 0.5348, 0.4144, 0.7562], ["O", 0.9816, 0.1741, 0.8572], ["O", 0.9012, 0.8462, 0.9846], ["O", 0.206, 0.1157, 0.8777], ["O", 0.8001, 0.5894, 0.8693], ["O", 0.7832, 0.4667, 0.9553], ["Hf", 0.3436, 0.9448, 0.5234], ["Hf", 0.5929, 0.0512, 0.8254], ["Hf", 0.6445, 0.6735, 0.6298], ["O", 0.5244, 0.6122, 0.5832], ["O", 0.8074, 0.4768, 0.689], ["Al", 0.3242, 0.1062, 0.686], ["O", 0.7481, 0.9101, 0.7725], ["Hf", 0.1822, 0.2824, 0.7316], ["Al", 0.8279, 0.2024, 0.851], ["O", 0.7557, 0.7926, 0.6602], ["Hf", 0.1007, 0.9159, 0.7293], ["O", 0.4882, 0.9205, 0.802], ["O", 0.5652, 0.5939, 0.6796], ["O", 0.3355, 0.7355, 0.6664], ["O", 0.119, 0.9418, 0.6615], ["O", 0.3532, 0.7102, 0.8188], ["Al", 0.4496, 0.6872, 0.7017], ["O", 0.1892, 0.624, 0.881], ["Hf", 0.37, 0.7244, 0.604], ["Hf", 0.9216, 0.3816, 0.7346], ["O", 0.9989, 0.272, 0.536], ["O", 0.1298, 0.7267, 0.7368], ["O", 0.7675, 0.1349, 0.8053], ["O", 0.0031, 0.8108, 0.4831], ["O", 0.2626, 0.307, 0.5815], ["O", 0.5085, 0.6248, 0.888], ["Hf", 0.4398, 0.4702, 0.9059], ["Al", 0.7572, 0.9611, 0.8913], ["O", 0.1448, 0.3658, 0.8599], ["O", 0.6208, 0.6429, 0.9831], ["Hf", 0.7564, 0.1088, 0.7412], ["Al", 0.8324, 0.0694, 0.596], ["O", 0.148, 0.1188, 0.9908], ["O", 0.8104, 0.608, 0.6215], ["O", 0.3526, 0.4469, 0.8512], ["O", 0.3752, 0.8278, 0.8873], ["Hf", 0.0705, 0.9095, 0.5985], ["O", 0.0565, 0.2397, 0.9393], ["O", 0.7389, 0.667, 0.7312], ["O", 0.4739, 0.8421, 0.9664], ["O", 0.9079, 0.2037, 0.6174], ["O", 0.5738, 0.1993, 0.971], ["O", 0.2113, 0.1915, 0.6564], ["O", 0.9145, 0.0549, 0.7083], ["Hf", 0.0556, 0.9988, 0.8565], ["Hf", 0.5547, 0.2079, 0.9093], ["Hf", 0.5164, 0.7575, 0.8478], ["O", 0.7113, 0.1217, 0.8798], ["Hf", 0.6766, 0.4925, 0.7307], ["O", 0.0169, 0.2763, 0.6952], ["O", 0.0468, 0.9859, 0.9174], ["Al", 0.2054, 0.5067, 0.8421], ["O", 0.2733, 0.7891, 0.4882], ["O", 0.7835, 0.2942, 0.4871], ["O", 0.5224, 0.35, 0.5435], ["Hf", 0.5564, 0.9933, 0.6457], ["O", 0.6218, 0.1257, 0.4545], ["O", 0.0536, 0.3362, 0.7722], ["O", 0.1486, 0.8548, 0.8441], ["O", 0.1149, 0.5737, 0.5496], ["O", 0.4019, 0.0922, 0.6337], ["Al", 0.2759, 0.159, 0.6039], ["O", 0.4209, 0.3864, 0.9844], ["O", 0.3711, 0.234, 0.7154], ["O", 0.209, 0.7855, 0.5863], ["O", 0.5299, 0.5427, 0.4879], ["O", 0.0035, 0.4722, 0.9145], ["Hf", 0.4637, 0.2605, 0.7672], ["O", 0.0209, 0.0549, 0.4678], ["Al", 0.6644, 0.7798, 0.7589], ["O", 0.1575, 0.5917, 0.7986], ["O", 0.4845, 0.1995, 0.8334], ["O", 0.2613, 0.5099, 0.9472], ["Al", 0.1204, 0.5718, 0.9281], ["O", 0.7379, 0.9703, 0.9445], ["Hf", 0.2972, 0.2554, 0.8536], ["O", 0.4296, 0.8473, 0.5612], ["O", 0.2045, 0.4378, 0.7026], ["O", 0.9291, 0.0273, 0.554], ["Al", 0.8387, 0.4812, 0.9045], ["O", 0.275, 0.5617, 0.6215], ["O", 0.0681, 0.4265, 0.6079], ["Al", 0.4923, 0.506, 0.5411], ["O", 0.3837, 0.3645, 0.4616], ["O", 0.1769, 0.0875, 0.7229], ["Al", 0.8371, 0.9245, 0.6796], ["O", 0.1547, 0.9402, 0.5343], ["O", 0.9366, 0.8228, 0.7083], ["Al", 0.1565, 0.0881, 0.9314], ["Al", 0.8938, 0.3764, 0.5114], ["O", 0.764, 0.2824, 0.732], ["O", 0.9072, 0.7108, 0.7993], ["O", 0.6399, 0.8926, 0.8625], ["Al", 0.7856, 0.6061, 0.8166], ["O", 0.1358, 0.6234, 0.4582], ["O", 0.2198, 0.2135, 0.4886], ["Hf", 0.038, 0.1239, 0.6612], ["Hf", 0.202, 0.5978, 0.6807], ["Al", 0.9625, 0.3253, 0.5878], ["O", 0.524, 0.7941, 0.7334], ["O", 0.5897, 0.3832, 0.9002], ["Al", 0.0143, 0.3167, 0.8886], ["O", 0.0758, 0.6802, 0.9644], ["O", 0.8768, 0.9302, 0.8548], ["O", 0.3327, 0.4826, 0.5407], ["O", 0.5288, 0.8165, 0.6333], ["Hf", 0.12, 0.7386, 0.523], ["Al", 0.4155, 0.9316, 0.9252], ["O", 0.9847, 0.7621, 0.5702], ["O", 0.449, 0.9771, 0.4753], ["Al", 0.0307, 0.6456, 0.771]]}, "structure_after_r2scan": {"lattice_angstrom": [[11.106, 0.0, 0.0], [0.0, 11.106, 0.0], [0.0, 0.0, 31.734]], "sites_fractional": [["Si", 0.001, 0.9272, 0.4465], ["Ge", 0.2546, 0.269, 0.4351], ["Si", 0.0129, 0.5311, 0.4366], ["Ge", 0.2348, 0.7257, 0.4344], ["Si", 0.5114, 0.0224, 0.4351], ["Ge", 0.7204, 0.2266, 0.4399], ["Si", 0.4782, 0.4699, 0.4454], ["Ge", 0.7581, 0.7965, 0.4446], ["Si", 0.1115, 0.3821, 0.3944], ["Ge", 0.3751, 0.1314, 0.3925], ["Si", 0.1251, 0.8676, 0.3914], ["Ge", 0.3847, 0.61, 0.3968], ["Si", 0.6184, 0.3759, 0.3971], ["Ge", 0.8528, 0.1074, 0.3947], ["Si", 0.6114, 0.8742, 0.3938], ["Ge", 0.87, 0.6458, 0.3969], ["Si", 0.9981, 0.2413, 0.3527], ["Ge", 0.2481, 0.0011, 0.35], ["Si", 0.0002, 0.7472, 0.3489], ["Ge", 0.2453, 0.4981, 0.3502], ["Si", 0.5032, 0.2534, 0.3499], ["Ge", 0.7334, 0.9905, 0.3472], ["Si", 0.498, 0.7457, 0.351], ["Ge", 0.7494, 0.5042, 0.3532], ["Si", 0.1223, 0.125, 0.3062], ["Ge", 0.3778, 0.375, 0.3062], ["Si", 0.1223, 0.625, 0.3062], ["Ge", 0.3778, 0.875, 0.3062], ["Si", 0.6223, 0.125, 0.3062], ["Ge", 0.8778, 0.375, 0.3062], ["Si", 0.6223, 0.625, 0.3062], ["Ge", 0.8778, 0.875, 0.3062], ["Si", 0.0027, 0.0, 0.2625], ["Ge", 0.2472, 0.25, 0.2625], ["Si", 0.0027, 0.5, 0.2625], ["Ge", 0.2472, 0.75, 0.2625], ["Si", 0.5027, 0.0, 0.2625], ["Ge", 0.7472, 0.25, 0.2625], ["Si", 0.5027, 0.5, 0.2625], ["Ge", 0.7472, 0.75, 0.2625], ["Si", 0.1223, 0.375, 0.2187], ["Ge", 0.3778, 0.125, 0.2187], ["Si", 0.1223, 0.875, 0.2187], ["Ge", 0.3778, 0.625, 0.2187], ["Si", 0.6223, 0.375, 0.2187], ["Ge", 0.8778, 0.125, 0.2187], ["Si", 0.6223, 0.875, 0.2187], ["Ge", 0.8778, 0.625, 0.2187], ["Si", 0.0027, 0.25, 0.175], ["Ge", 0.2472, 0.0, 0.175], ["Si", 0.0027, 0.75, 0.175], ["Ge", 0.2472, 0.5, 0.175], ["Si", 0.5027, 0.25, 0.175], ["Ge", 0.7472, 0.0, 0.175], ["Si", 0.5027, 0.75, 0.175], ["Ge", 0.7472, 0.5, 0.175], ["Si", 0.1223, 0.125, 0.1312], ["Ge", 0.3778, 0.375, 0.1312], ["Si", 0.1223, 0.625, 0.1312], ["Ge", 0.3778, 0.875, 0.1312], ["Si", 0.6223, 0.125, 0.1312], ["Ge", 0.8778, 0.375, 0.1312], ["Si", 0.6223, 0.625, 0.1312], ["Ge", 0.8778, 0.875, 0.1312], ["Si", 0.0027, 0.0031, 0.0851], ["Ge", 0.2464, 0.248, 0.0878], ["Si", 0.0044, 0.4963, 0.0858], ["Ge", 0.2495, 0.7465, 0.0875], ["Si", 0.5089, 0.9996, 0.0877], ["Ge", 0.7535, 0.2465, 0.0849], ["Si", 0.4998, 0.5056, 0.0885], ["Ge", 0.7525, 0.7453, 0.0888], ["Si", 0.1269, 0.3714, 0.0399], ["Ge", 0.3918, 0.1348, 0.0461], ["Si", 0.1237, 0.8677, 0.0443], ["Ge", 0.3867, 0.6362, 0.0416], ["Si", 0.6278, 0.387, 0.0476], ["Ge", 0.8827, 0.1255, 0.0343], ["Si", 0.6334, 0.8738, 0.0457], ["Ge", 0.8825, 0.6246, 0.0434], ["Si", 0.0388, 0.2276, 0.9923], ["Ge", 0.2552, 0.0061, 0.0083], ["Si", 0.9959, 0.7549, 0.9997], ["Ge", 0.2841, 0.4787, 0.0017], ["Si", 0.498, 0.2816, 0.0054], ["Ge", 0.7803, 0.956, 0.9965], ["Si", 0.5283, 0.7514, 0.9993], ["Ge", 0.7235, 0.5301, 0.0008], ["O", 0.1052, 0.0779, 0.594], ["Hf", 0.3464, 0.2865, 0.5287], ["Al", 0.8641, 0.8619, 0.8036], ["O", 0.6279, 0.681, 0.8058], ["Al", 0.408, 0.9086, 0.7508], ["O", 0.2718, 0.2625, 0.7886], ["O", 0.9896, 0.9398, 0.7846], ["O", 0.6737, 0.9934, 0.6911], ["Hf", 0.8599, 0.6472, 0.6839], ["O", 0.3205, 0.1047, 0.5507], ["O", 0.2809, 0.9965, 0.9512], ["O", 0.0198, 0.6337, 0.6495], ["O", 0.2581, 0.8615, 0.7561], ["O", 0.4722, 0.0375, 0.894], ["Al", 0.2377, 0.7525, 0.8613], ["O", 0.6599, 0.0397, 0.6057], ["O", 0.4122, 0.9864, 0.7028], ["O", 0.9446, 0.4715, 0.4756], ["Hf", 0.9542, 0.5795, 0.5906], ["O", 0.8575, 0.4366, 0.5604], ["O", 0.8939, 0.9658, 0.6296], ["O", 0.3205, 0.6113, 0.7321], ["Hf", 0.0486, 0.0987, 0.5273], ["O", 0.3648, 0.2689, 0.9092], ["O", 0.7716, 0.4731, 0.78], ["O", 0.9601, 0.5471, 0.7289], ["O", 0.8358, 0.332, 0.8785], ["O", 0.5568, 0.1028, 0.7629], ["Al", 0.2467, 0.6988, 0.7708], ["O", 0.8655, 0.9511, 0.4275], ["Al", 0.1966, 0.4586, 0.5804], ["O", 0.5169, 0.4024, 0.7546], ["O", 0.9624, 0.1641, 0.8588], ["O", 0.8924, 0.8457, 0.984], ["O", 0.1896, 0.1092, 0.8773], ["O", 0.7843, 0.5809, 0.8687], ["O", 0.7664, 0.4612, 0.9548], ["Hf", 0.3259, 0.9382, 0.522], ["Hf", 0.5707, 0.0427, 0.8274], ["Hf", 0.6266, 0.664, 0.6291], ["O", 0.5071, 0.6037, 0.5823], ["O", 0.7826, 0.4662, 0.6895], ["Al", 0.3042, 0.0947, 0.6857], ["O", 0.7312, 0.8995, 0.7743], ["Hf", 0.1636, 0.273, 0.7311], ["Al", 0.8092, 0.1937, 0.8522], ["O", 0.7406, 0.7832, 0.6573], ["Hf", 0.0791, 0.9075, 0.7298], ["O", 0.4687, 0.9118, 0.803], ["O", 0.5454, 0.5882, 0.6793], ["O", 0.3177, 0.728, 0.6657], ["O", 0.1009, 0.9309, 0.6618], ["O", 0.334, 0.7012, 0.8188], ["Al", 0.4302, 0.6813, 0.7016], ["O", 0.1717, 0.6169, 0.8809], ["Hf", 0.3534, 0.7142, 0.6037], ["Hf", 0.9003, 0.3695, 0.7339], ["O", 0.9898, 0.2692, 0.5356], ["O", 0.1092, 0.7183, 0.7367], ["O", 0.7474, 0.1253, 0.8069], ["O", 0.9948, 0.8139, 0.4783], ["O", 0.2434, 0.2992, 0.5816], ["O", 0.4878, 0.6164, 0.8887], ["Hf", 0.421, 0.4614, 0.9067], ["Al", 0.7375, 0.9517, 0.8926], ["O", 0.125, 0.3572, 0.859], ["O", 0.6174, 0.6449, 0.9825], ["Hf", 0.7388, 0.092, 0.743], ["Al", 0.812, 0.0632, 0.5943], ["O", 0.1431, 0.1196, 0.99], ["O", 0.7927, 0.5951, 0.6214], ["O", 0.3326, 0.4388, 0.8518], ["O", 0.3578, 0.8214, 0.8871], ["Hf", 0.0583, 0.8942, 0.6], ["O", 0.0422, 0.2358, 0.9397], ["O", 0.7205, 0.6629, 0.7304], ["O", 0.4683, 0.8382, 0.9649], ["O", 0.8897, 0.197, 0.6157], ["O", 0.5634, 0.1993, 0.9703], ["O", 0.1914, 0.1798, 0.6558], ["O", 0.898, 0.0421, 0.7073], ["Hf", 0.0371, 0.99, 0.8597], ["Hf", 0.5371, 0.2024, 0.9094], ["Hf", 0.4977, 0.7475, 0.8482], ["O", 0.6933, 0.1129, 0.881], ["Hf", 0.6548, 0.4904, 0.7307], ["O", 0.9982, 0.2675, 0.694], ["O", 0.0374, 0.9797, 0.9202], ["Al", 0.1859, 0.4992, 0.8424], ["O", 0.2582, 0.7812, 0.488], ["O", 0.7754, 0.2794, 0.4875], ["O", 0.5073, 0.3422, 0.5417], ["Hf", 0.5374, 0.9837, 0.6462], ["O", 0.6097, 0.1161, 0.4548], ["O", 0.0339, 0.3263, 0.7712], ["O", 0.1296, 0.8475, 0.8448], ["O", 0.0984, 0.5678, 0.5484], ["O", 0.3819, 0.0806, 0.6329], ["Al", 0.2563, 0.1503, 0.6036], ["O", 0.414, 0.3876, 0.9826], ["O", 0.3528, 0.2226, 0.7147], ["O", 0.1895, 0.7709, 0.5879], ["O", 0.5206, 0.5384, 0.4876], ["O", 0.9882, 0.4669, 0.9144], ["Hf", 0.4456, 0.2496, 0.7665], ["O", 0.0401, 0.0535, 0.4671], ["Al", 0.6457, 0.7722, 0.7595], ["O", 0.1378, 0.5824, 0.7983], ["O", 0.4642, 0.194, 0.8327], ["O", 0.2468, 0.5052, 0.9473], ["Al", 0.1049, 0.5667, 0.9285], ["O", 0.7229, 0.9646, 0.9457], ["Hf", 0.2803, 0.2492, 0.853], ["O", 0.4058, 0.8406, 0.561], ["O", 0.1863, 0.4283, 0.7018], ["O", 0.9007, 0.0309, 0.5492], ["Al", 0.8243, 0.4747, 0.9045], ["O", 0.2579, 0.5515, 0.6214], ["O", 0.049, 0.4213, 0.6072], ["Al", 0.4777, 0.4979, 0.54], ["O", 0.3785, 0.3642, 0.4595], ["O", 0.1582, 0.0778, 0.7226], ["Al", 0.8188, 0.9147, 0.6778], ["O", 0.1371, 0.9272, 0.536], ["O", 0.9171, 0.813, 0.7069], ["Al", 0.1482, 0.0841, 0.9319], ["Al", 0.8831, 0.3698, 0.5098], ["O", 0.7517, 0.263, 0.7322], ["O", 0.8884, 0.7009, 0.7988], ["O", 0.6215, 0.8812, 0.8637], ["Al", 0.7669, 0.5964, 0.8162], ["O", 0.1224, 0.6178, 0.457], ["O", 0.2149, 0.2198, 0.4865], ["Hf", 0.0167, 0.1149, 0.6604], ["Hf", 0.1845, 0.5883, 0.6802], ["Al", 0.944, 0.3202, 0.5868], ["O", 0.5047, 0.7858, 0.7343], ["O", 0.5703, 0.3746, 0.8978], ["Al", 0.9975, 0.3092, 0.8892], ["O", 0.0629, 0.6784, 0.9637], ["O", 0.8595, 0.9192, 0.857], ["O", 0.317, 0.4746, 0.5405], ["O", 0.5118, 0.8078, 0.6326], ["Hf", 0.101, 0.7338, 0.5212], ["Al", 0.4038, 0.9251, 0.9245], ["O", 0.9655, 0.7558, 0.568], ["O", 0.4326, 0.9691, 0.4737], ["Al", 0.011, 0.6343, 0.7703]]}, "definitions": "The barrier for holes is the channel's valence edge less the insulator's, and that for electrons is the insulator's conduction edge less the channel's. By our own rule, the glass's valence edge passes over one filled level for every 20 anions, which in oxides usually puts it 0.2 to 0.7 eV under the highest, and with nitrogen can put it further. Its conduction edge passes over up to as many empty levels that are spread over fewer than ten atoms.", "run_times": ["r²SCAN and HSE06 on the channel's crystal in our DFT code (8 atoms): 40 s on 16 vCPUs (AMD EPYC).", "melt, quench and vibrations of the glass with PET-MAD, 6 runs (110 atoms): 1,183 to 3,055 s each on 4 vCPUs (AMD EPYC, Intel Xeon).", "r²SCAN relaxation of the glass in our DFT code, 6 runs (110 atoms): 103 to 421 s each on 16 vCPUs (AMD EPYC, Intel Xeon).", "levels of the glass in our DFT code, once with HSE06 and twice with dielectric-dependent PBE0, 6 runs (110 atoms): 289 to 497 s each on 16 vCPUs (AMD EPYC).", "melt and quench of the insulator on the channel with PET-MAD, 10 runs (236 atoms): 584 to 1,478 s each on 16 vCPUs (AMD EPYC, Intel Xeon).", "r²SCAN relaxation of the stack in our DFT code, 10 runs (236 atoms): 184 to 511 s each on 16 vCPUs (AMD EPYC, Intel Xeon)."]}